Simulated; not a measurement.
{"formula": "BP", "space_group": "F-43m", "property": "a first look at the phonon spectrum and its stability", "method": {"name": "harmonic phonons in a learned potential, starting from the crystal as relaxed in r²SCAN", "program": "the learned potential PET-MAD", "settings": {"potential": "PET-MAD"}, "run_in": "PET-MAD", "by_quantity": ["standard entropy: PET-MAD, harmonic, on a structure that the potential relaxed and DFT didn't, at 298 K", "heat capacity: PET-MAD, harmonic, at constant volume, on a structure that the potential relaxed and DFT didn't, at 298 K", "highest phonon at Γ without LO–TO splitting: PET-MAD, harmonic, on a structure that the potential relaxed and DFT didn't"], "in_general": "The potential, and not DFT, relaxes the crystal. Force constants come from moving each atom in a supercell. A potential has no electric fields or spins, so the LO–TO splitting is missing. In PET-MAD, 14 of 217 non-magnetic crystals known at room temperature have imaginary modes, and nine in ten of the stable ones' entropies lie within 8% of measured ones (CRC Handbook; Robie and Hemingway, 1995). The potential gives the forces, and no DFT is run. Our own scripts relax the crystal, and find the force constants and frequencies at the calculated wavevectors. phonopy interpolates, and the scripts sum over its modes."}, "notes": ["Harmonic phonons in the learned potential PET-MAD, which learned r²SCAN, from moving each atom in a supercell at least 15 Å across. The potential itself relaxed the crystal, to 11.70 Å³ per atom, and every value here is for that structure, which DFT didn't relax. The potential has no electric fields, so a polar insulator's LO–TO splitting is missing, and the top of its spectrum may be too low.", "Dispersion: every mode's frequency in cm⁻¹ along three lines from Γ, in the reciprocal axes of the conventional cell, up to the wave that doubles the primitive cell. A point with * is interpolated."], "values": {"has_no_imaginary_phonon_by_a_learned_potential": true, "lowest_optical_phonon_at_Γ_(negative_if_imaginary)_by_a_learned_potential_in_cm⁻¹": 802, "highest_phonon_at_Γ_without_the_LO_shift_by_a_learned_potential_in_cm⁻¹": 802, "lowest_phonon_among_the_waves_that_double_the_cell_(negative_if_imaginary)_by_a_learned_potential_in_cm⁻¹": 222, "most_imaginary_phonon_(negative_or_0_if_there_is_none)_by_a_learned_potential_in_cm⁻¹": 0, "top_of_the_phonon_spectrum_by_a_learned_potential_in_cm⁻¹": 813, "mean_phonon_frequency_by_a_learned_potential_in_cm⁻¹": 541, "ratio_of_the_lowest_phonon_gap's_upper_edge_to_its_lower_(1_if_there_is_no_gap)_by_a_learned_potential": 1.22, "zero-point_energy_by_a_learned_potential_in_meV_per_atom": 100.6, "vibrational_entropy_at_298_K_by_a_learned_potential_in_J/(K·mol_of_atoms)": 9.9, "harmonic_heat_capacity_at_298_K_by_a_learned_potential_in_J/(K·mol_of_atoms)": 14.7}, "structure": {"cell": {"a": 4.537}, "sites": [["B", "4a", 0, 0, 0], ["P", "4c", 0.25, 0.25, 0.25]], "relaxed_in": "r²SCAN", "starting_structure": "a measured one from the Crystallography Open Database"}, "notes_on_the_results": {"notes": ["Stability: no mode is imaginary at the wavevectors that were calculated, and the interpolation finds none between them, though it can miss a weak instability to a uniform strain.", "At Γ the optical modes are at 802 (×3) cm⁻¹. The whole spectrum's top is 813 cm⁻¹.", "On the zone's boundary, where a wave doubles the cell, the lowest mode at each point is 222 cm⁻¹ at L and 320 cm⁻¹ at X. The softest has 77% of its kinetic energy on P and 23% on B, and moves the atoms mostly across the wavevector.", "Branches, with each element's share of their kinetic energy: 3 from 0 to 537 cm⁻¹ (83% P, 17% B); 3 from 652 to 813 cm⁻¹ (83% B, 17% P). The gap between them is 115 cm⁻¹ wide, and the frequency of its upper edge is 1.22 times that of its lower edge.", "The mean frequency is 541 cm⁻¹. By element it is 669 for B and 413 for P. At 298 K the root-mean-square displacement along one axis is 0.062 Å for B and 0.053 Å for P.", "The zero-point energy is 100.6 meV per atom, and the vibrational free energy, with it, is 90 meV per atom at 298 K, 37 at 600 K and −83 at 1000 K. At 298 K the entropy is 9.9 and the heat capacity at constant volume 14.7 J/(K·mol of atoms), which is 59% of 3R. These leave out anharmonicity, thermal expansion and any part of the electrons or spins.", "Along (ζ, 0, 0), ζ = 0: 0 (×3), 802 (×3); ζ = 1/4*: 138 (×2), 190, 782 (×2), 808; ζ = 1/2: 243 (×2), 363, 740 (×2), 812; ζ = 3/4*: 301 (×2), 488, 711 (×2), 795; ζ = 1: 320 (×2), 537, 702 (×2), 782.", "Along (ζ, ζ, 0), ζ = 0: as above; ζ = 1/4: 156, 197, 269, 770, 781, 794; ζ = 1/2: 261, 357, 421, 705, 739, 775; ζ = 3/4: 309, 413, 478, 664, 711, 776; ζ = 1: 320 (×2), 537, 702 (×2), 782.", "Along (ζ, ζ, ζ), ζ = 0: as above; ζ = 1/8*: 104 (×2), 183, 792 (×2), 797; ζ = 1/4*: 175 (×2), 350, 774 (×2), 782; ζ = 3/8*: 211 (×2), 470, 761, 763 (×2); ζ = 1/2: 222 (×2), 516, 748, 761 (×2)."]}, "run_times": {"this_calculation": ["The learned potential PET-MAD, relaxation, and finite-displacement phonons in a supercell (256 atoms, 12 displacements): 22 s on 4 vCPUs (AMD EPYC).", "phonopy, phonon spectrum and thermal properties from given force constants (2 atoms): 2 s on 4 vCPUs (AMD EPYC).", "phonopy, phonon dispersion from given force constants (2 atoms): 1 s on 4 vCPUs (AMD EPYC).", "Together these used 1.7 vCPU-minutes."]}}